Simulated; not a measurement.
{"property": "XPS core-level shifts at a defect", "host": "α-Al₂O₃", "formula": "Al2O3", "space_group": "R-3c", "defect": "Nb on a site of Al", "symbol": "Nb_Al(+2)", "charge": 2, "series": ["Core-level shifts of the host's atoms around a guest on a site of Al in α-Al₂O₃"], "method": "Every value is calculated by DFT, and not measured, in the plane-wave PAW program VASP 6.6.1. The cell has 190 sites, on a lattice from r²SCAN in our DFT code, with one mean-value k-point, a cutoff of 410 eV and the PAW files Al_GW, Nb_sv and O. The start is the lowest state of this charge in an earlier search of many sites, shapes and spins, in r²SCAN and HSE06. Its relaxation is in the meta-GGA r²SCAN, as a closed shell. That state's bonds, charges and core levels are used to choose at most three atoms, within 5.5 Å of the defect. On that structure, r²SCAN, the screened hybrid HSE06 and the GGA PBEsol give each one's binding energy as the difference of two total energies (ΔSCF), without and with a whole core hole. Its electron leaves the cell, the valence electrons relax, and the atoms and the other core electrons are held. The hole has no spin, and there is no spin–orbit coupling. Such an energy holds a constant of the PAW file, so only its shift is given, from a reference in the same supercell. Our own code aligns each cell with the perfect one by its far atoms' core levels, and takes out the potential of a charged defect's images, as Kumagai and Oba's point charges (Phys. Rev. B 89, 195205) in the crystal's calculated static permittivity. Bader charges are from critic2, with the smooth valence density summed in the whole density's basins, so they can differ from all-electron ones. The warm-ups start from neutral atoms' density, which in a charged cell draws a harmless warning from VASP's mixer (BRMIX).", "definitions": "A positive shift is to a higher binding energy. It's that between two peaks of one sample, with one Fermi level, in the limit of few defects. A defect that moves the Fermi level also moves all the peaks together, which isn't counted. A charged defect's own potential is counted, with no screening by free carriers or by a nearby defect of the other sign. The initial-state part is from the Kohn–Sham core level in the ground state, and the screening part is the rest, which is negative where the electrons screen the hole better than at the reference. The final state is the one that an SCF with a closed shell reached, and there are no satellites, widths or intensities. Few atoms lie beside a dilute defect, so a shift doesn't show that its peak could be seen. A small v is a vacancy.", "lab_check": "This method missed its lab check, whose mark was a mean miss of 25%. On 36 shifts of a host's atom with one or two known bonds changed, r²SCAN's mean miss was 0.63 eV, or 56% of the measured shifts' mean size (59% in HSE06 and 52% in PBEsol). Of the 34 that were measured at 0.3 eV or more, it gave 33 the right sign and 1 almost no shift, but it gave the smaller shift of Si–H in silicon the wrong sign. All are lines of O, C, Si, Ge or As, so no metal's line was checked, and none was measured at a lone defect in a bulk crystal. They are of the same bond at a surface, at an interface or in a film, where its strain, screening and charge differ. Our shift was too large in 13 of the 14 where our defect was charged (mostly O–H), and too small in 15 of the 22 where it was neutral. On 6 shifts between two forms of a guest, mostly in heavily doped or implanted samples, r²SCAN's mean miss was 2.55 eV (89%), with every sign right. Most of that miss is from two shifts in SiO₂ between forms of opposite charge, which it made about 2.5 times too large.", "known_error": "In our tests in r²SCAN, a cell about twice as large moved 35 shifts at 16 charged defects by a mean 0.02 eV (1.5% of their mean size) and at most 0.08, and 12 shifts at 6 neutral ones by a mean 0.04 eV (6%) and at most 0.15, at a deep defect in silicon. A cutoff of 600 eV with harder PAW files for the light elements moved 20 shifts by a mean 0.01 eV (0.7%). Like atoms' core levels in the perfect cells differ by up to 0.04 eV, and mostly by under 0.01, so a shift of under 0.1 eV means little. Searching 47 defects again, with three times the random moves, found a state that was over 0.1 eV lower at 5 of their 154 stable charges (3%), all in oxides.", "notes": ["Nb's own line isn't given, as this defect is the reference for Nb's other forms in this crystal.", "In our tests on a few gas molecules, the frozen core of this PAW file for Al put two Al 2p shifts a mean 0.15 eV (12%) off all-electron ΔSCF's in PySCF."], "lines": [{"line": "O 1s", "atom": "O2", "which": "the O whose bonds the defect changes most, or one of several such, which is on or near a site of its own, 1.9 Å from the nearest part of the defect", "neighbours_in_r²SCAN": "1 Nb at 1.89 Å and 3 Al at 1.90 to 2.08 Å", "Bader_charge_in_r²SCAN_e": -1.43, "against": "the line of O in the perfect crystal", "shift_eV": {"r²SCAN": 1.48, "HSE06": 1.55, "PBEsol": 1.42}, "agreement_between_methods": "The three methods agree on the sign. They span 0.13 eV, or 9% of their mean size.", "parts_in_r²SCAN_eV": {"initial_state": 2.15, "screening": -0.67}, "alignment_and_images_included_in_r²SCAN_eV": 0.76, "reference_sites_in_r²SCAN": [{"neighbours": "4 Al at 1.86 to 1.97 Å", "Bader_charge_e": -1.67}]}, {"line": "Al 2p", "atom": "Al8", "which": "of the Al at and around the defect, the one with the largest initial-state shift, which is on or near a site of its own, 2.8 Å from the nearest part of the defect", "neighbours_in_r²SCAN": "6 O at 1.81 to 2.06 Å", "Bader_charge_in_r²SCAN_e": 2.51, "against": "the line of Al in the perfect crystal", "shift_eV": {"r²SCAN": 1.02, "HSE06": 1.04, "PBEsol": 0.99}, "agreement_between_methods": "The three methods agree on the sign. They span 0.05 eV, or 5% of their mean size.", "parts_in_r²SCAN_eV": {"initial_state": 1.05, "screening": -0.03}, "alignment_and_images_included_in_r²SCAN_eV": 0.75, "reference_sites_in_r²SCAN": [{"neighbours": "6 O at 1.86 to 1.97 Å", "Bader_charge_e": 2.51}]}], "structure_in_r²SCAN": {"shape": "One Nb lies on a 6-fold site of Al, with 6 O at 1.89 to 2.05 Å.", "largest_force_eV_per_Å": 0.01, "triplet_above_the_closed_shell_at_this_structure_and_k_point_eV": 4.26, "nearest_and_most_shifted_atoms": {"columns": "atom, x, y and z (Å from the defect's middle), Bader charge (e), and initial-state shift (eV; Al 2p and O 1s) from its own site in the perfect crystal, or for one of the defect's own atoms from its reference", "rows": ["Nb1 0.000 0.000 0.000 +2.84 –", "O2 1.717 -0.072 0.795 -1.43 +2.15", "O3 -0.921 -1.450 0.794 -1.43 +2.15", "O4 -0.795 1.523 0.795 -1.43 +2.15", "O5 0.776 -1.271 -1.413 -1.53 +1.59", "O6 -1.489 -0.036 -1.412 -1.53 +1.58", "O7 0.712 1.308 -1.413 -1.53 +1.59", "Al8 0.000 0.001 -2.833 +2.51 +1.05", "Al9 2.480 -1.440 -0.573 +2.51 +0.98", "Al10 0.007 2.869 -0.573 +2.51 +0.98", "Al11 -2.488 -1.428 -0.573 +2.51 +0.98", "O12 1.657 -2.614 0.772 -1.67 +0.88", "O13 1.436 2.742 0.771 -1.67 +0.88", "O14 -3.093 -0.127 0.771 -1.67 +0.87", "Al15 0.038 -2.827 1.681 +2.51 +0.82", "Al16 2.430 1.446 1.681 +2.51 +0.81"]}, "primitive_cell_Å": ["-4.7596 0.0000 0.0000", "2.3798 -4.1219 0.0000", "-2.3798 1.3740 4.3321"], "supercell_matrix": [[-2, -3, -1], [0, 2, -1], [3, 0, -1]], "nearest_image_Å": 12.7}, "run_times": ["r²SCAN relaxation in VASP, with core levels and a triplet's single point (190 atoms): 890 s on 16 vCPUs (AMD EPYC).", "r²SCAN relaxation of the perfect cell in VASP, with core levels and Bader charges (190 atoms): 284 s on 16 vCPUs (AMD EPYC).", "r²SCAN single point in VASP, and its Bader charges in critic2, 2 runs (190 atoms): 205 to 226 s each on 16 vCPUs (AMD EPYC).", "r²SCAN single points without a core hole and with each, in VASP, from a semilocal warm-up, 3 runs (190 atoms): 305 to 744 s each on 16 vCPUs (AMD EPYC).", "HSE06 single point without a core hole, in VASP, from a semilocal warm-up, 2 runs (190 atoms): 979 to 1,061 s each on 16 vCPUs (AMD EPYC, Intel Xeon).", "HSE06 single point with a core hole, in VASP, from a semilocal warm-up, 4 runs (190 atoms): 1,054 to 1,443 s each on 16 vCPUs (AMD EPYC, Intel Xeon).", "PBEsol single points without a core hole and with each, in VASP, from a semilocal warm-up, 3 runs (190 atoms): 177 to 313 s each on 16 vCPUs (AMD EPYC).", "PBEsol single point without a core hole, in VASP, from a semilocal warm-up (190 atoms): 63 s on 16 vCPUs (Intel Xeon)."]}